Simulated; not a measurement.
{"formula": "Rb2GeVF6", "space_group": "Fm-3m", "property": "band gap", "method": {"name": "HSE06, without phonons or spin–orbit coupling", "program": "dft", "known_error": "In our tests on 44 magnetic insulators of 3d metals, HSE06 missed the measured gap, mostly an edge of absorption, by 0.7 eV on average, and was usually too wide."}, "notes": ["The least direct gap is taken within one spin.", "HSE06's band edges were sought on its k-mesh, at points where the ground state's bands lie at or near their edges, and where its own levels pointed to a narrower gap. So a place that symmetry doesn't fix is usually taken from those bands, and is only rough.", "Excitations within a partly filled d shell can absorb light far below this gap.", "Coordinates of k are in the reciprocal axes of the conventional cell.", "The remaining notes are on the crystal's structure and ground state.", "r²SCAN+U can choose the wrong magnetic order, or give one to a crystal that really has none."], "caution": "The crystal's structure or ground state is in some doubt; see the notes after the results.", "values": {"band_gap_eV": 3.54, "gap_type": "indirect", "valence_top_at": "X", "conduction_bottom_at": "near k = (0.47, 0, 0)", "least_direct_gap_eV": 3.61, "least_direct_gap_at": "near k = (0.47, 0, 0)", "sizes_of_the_largest_moments_within_atomic_spheres_μB": {"V": 2.28}}, "structure": {"cell": {"a": 8.611}, "sites": [["Rb", "8c", 0.25, 0.25, 0.25], ["Ge", "4a", 0, 0, 0], ["V", "4b", 0.5, 0.5, 0.5], ["F", "24e", 0.2577, 0, 0]], "relaxed_in": "r²SCAN+U (U = 1 eV on V)", "starting_structure": "a calculated one from the Alexandria database"}, "ground_state": {"method": "r²SCAN+U", "program": "dft", "energy_above_hull_meV_per_atom": 171, "band_gap_eV": 2.59, "magnetic_order": "ferromagnetic", "kind_of_order_is_decided_in_this_method": false}, "notes_on_the_results": {"notes": ["Both edges belong to the majority spin.", "The remaining notes are on the crystal's structure and ground state.", "The magnetic order is undecided, since the lowest states are too close to rank with confidence.", "The gap depends on the order: in r²SCAN+U and on the same k-points, another state, with opposed spins and no net moment, has a gap that is 0.13 eV wider."]}, "run_times": {"this_property": ["HSE06 single point with band energies (10 atoms, 4×4×4 k-mesh, bands at 1 k-point, spin-polarised): 15 s on 16 vCPUs (Intel Xeon)."]}}